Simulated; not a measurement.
{"formula": "AgPSe3", "space_group": "P2_1/c", "property": "band gap", "method": {"name": "HSE06, without phonons or spin–orbit coupling", "program": "dft", "known_error": "In our tests HSE06 closed several narrow gaps, of up to 0.3 eV, and an optical one of 0.75 eV. A zero can also be false where the real crystal has a lower symmetry."}, "notes": ["The calculation keeps the crystal's symmetry, so it could miss a gap that needs orbitals or charges to order, or atoms to pair.", "The remaining notes are on the crystal's structure and ground state.", "r²SCAN+rVV10 puts Cu's and Ag's filled d levels too high, so such a compound's gap is typically 0.6 to 1.1 eV too narrow, and can close."], "caution": "The crystal's structure or ground state is in some doubt; see the notes after the results.", "values": {"band_gap_eV": 0.0}, "structure": {"cell": {"a": 6.647, "b": 6.757, "c": 11.495, "beta": 114.64}, "sites": [["Ag", "4e", 0.2162, 0.1139, 0.1835], ["P", "4e", 0.3721, 0.6094, 0.4409], ["Se", "4e", 0.1191, 0.05, 0.7725], ["Se", "4e", 0.2126, 0.7184, 0.5596], ["Se", "4e", 0.4431, 0.1531, 0.6]], "relaxed_in": "r²SCAN+rVV10", "starting_structure": "a calculated one from the Alexandria database"}, "ground_state": {"method": "r²SCAN+rVV10", "program": "dft", "energy_above_hull_meV_per_atom": 53, "band_gap_eV": 0.0, "magnetic_order": "none"}, "notes_on_the_results": {"notes": ["The valence and conduction bands overlap, by at least 0.24 eV.", "The remaining notes are on the crystal's structure and ground state.", "Another structure of this formula, one built by analogy in space group C2/m, lies 38 meV per atom below the crystal."]}, "run_times": {"this_property": ["HSE06 single point with band energies (20 atoms, 36 k-points, bands at 15 k-points): 94 s on 32 vCPUs (Intel Xeon).", "HSE06 single point (20 atoms, 36 k-points): 47 s on 32 vCPUs (Intel Xeon).", "Together these used 75 vCPU-minutes."]}}